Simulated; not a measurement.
{"formula": "Rb3HgNp2O9", "space_group": "P-3m1", "property": "refractive index and optical absorption", "method": {"name": "r²SCAN by independent particles, moved to HSE06's gap, without excitons, local fields, phonons or spin–orbit coupling", "program": "dft", "known_error": "We have no test on magnets, and in our tests on 54 other crystals with direct gaps over 1.2 eV, it missed the refractive index measured below the gap by 3% on average."}, "notes": ["Spin–orbit coupling, which is left out, splits a partly filled f shell, and may change the gap and this spectrum markedly.", "The onsets share the error of HSE06's gap. We have no test on such magnets, and in our tests on four magnetic dioxides of actinides HSE06 missed the measured gap by 0.3 eV on average.", "The remaining notes are on the crystal's structure and ground state.", "A partly filled 5f shell has several states in r²SCAN, and a calculation can end in one that is up to 0.1 eV per atom above the lowest, with another gap and another ranking of the magnetic orders.", "The ground state's moments on neptunium are the spins alone, without the orbital moments that spin–orbit coupling brings. The real moments on neptunium, and their order, may be quite different, or they may vanish.", "r²SCAN puts the filled 5f levels of neptunium too high and the empty ones too low, so the real gap may be much wider than r²SCAN's, as it was by 1.5 to 2 eV in our tests of three dioxides.", "The ground state's two gaps alone don't show whether spin–orbit coupling has inverted the bands.", "With spin–orbit coupling a gap in r²SCAN is usually too narrow, unless the bands are inverted, so it needn't be nearer the real one than the gap without.", "r²SCAN can choose the wrong magnetic order, or give one to a crystal that really has none."], "caution": "Some of these results are doubtful; see the notes after them.", "values": {"refractive_index_at_long_wavelengths": 2.17, "electronic_permittivity": 4.73, "refractive_index_at_589_nm": 2.27, "refractive_index_at_589_nm_by_polarisation": {"across c": 2.27, "along c": 2.28}, "birefringence_at_long_wavelengths": 0.013, "birefringence_at_589_nm": 0.018, "abbe_number": null, "onset_of_direct_absorption_at_1_per_μm_eV": 3.48, "onset_above_band_gap_eV": 1.02, "onset_of_direct_absorption_at_10_per_μm_eV": 3.67, "direct_absorption_at_589_nm_per_μm": 0, "efficiency_of_an_ideal_solar_cell_0.5_μm_thick_by_direct_absorption_percent": 1.7}, "structure": {"cell": {"a": 6.096, "c": 7.52}, "sites": [["Rb", "1a", 0, 0, 0], ["Rb", "2d", "1/3", "2/3", 0.3465], ["Hg", "1b", 0, 0, 0.5], ["Np", "2d", "1/3", "2/3", 0.8373], ["O", "3e", 0.5, 0, 0], ["O", "6i", 0.1803, 0.8197, 0.6884]], "relaxed_in": "r²SCAN", "starting_structure": "a calculated one from the Alexandria database"}, "ground_state": {"method": "r²SCAN", "program": "dft", "energy_above_hull_meV_per_atom": 67, "magnetic_order": "ferromagnetic", "kind_of_order_is_decided_in_this_method": false}, "notes_on_the_results": {"notes": ["Every transition is moved up by 1.76 eV, which makes the least direct gap 2.47 eV, as in HSE06. That is also its band gap.", "The transition across r²SCAN's least direct gap, at H, is forbidden or nearly so: its Kane energy 2|p|²/m is under 0.01 eV. The first transition at that point whose mean Kane energy is 1 eV or more lies 2.33 eV higher.", "Direct absorption that is under 1 per μm, but can still matter in a thick piece, begins at the least direct gap of 2.47 eV.", "Some polarisation reaches 1 per μm at 3.41 eV, and at 3.58 eV all of them do, a spread of 0.17 eV. By axis, it is first reached at 3.58 eV across c and 3.41 eV along c.", "Up to 9 eV, the mean ε₂, smoothed by 0.1 eV, has peaks of 4.4 at 4.2 eV, 5.6 at 5.2 eV, 6.2 at 6.1 eV and 6.0 at 6.8 eV.", "The mean index rises by 0.0799 from 656 to 486 nm, for an Abbe number of 15.9, which doesn't count, since the crystal absorbs at or near those wavelengths.", "Sunlight (AM1.5G) offers 6.6 mA/cm² above the band gap of 2.47 eV, of which a film 500 nm thick on a mirror, with no reflection at its front, absorbs 0.9. With only the radiative loss of a perfect absorber with that gap, a film's efficiency would be 1.7%. That is as uncertain as the absorption near the edge.", "The shift exceeds the gap that it corrects, so the strength of the absorption near the edge is uncertain. Where that absorption is strong, the index is uncertain too, even at long wavelengths. In a magnet one shift for all transitions is crude, and those within an ion's own shell, which colour many such crystals, are missing. Its magnetic order, with its orbitals, has less symmetry than the given structure, and so adds to any difference between polarisations. Domains, or warmth, would average that part out. With Np, spin–orbit coupling could lower the edge by anything from almost nothing to about 1.2 eV, and no value from this spectrum is corrected for that. If p, d or f levels of Hg and Np form a band edge, spin–orbit coupling mixes them, which can brighten a weak or forbidden transition, though not one that parity forbids, and can shrink the spread between polarisations. r²SCAN misplaces the f levels of Np, so the transitions from or to them are unreliable.", "The remaining notes are on the crystal's structure and ground state.", "The magnetic order is undecided, since the orders that were compared may have ended in different structures or states.", "In its magnetic order, a distortion shifts atoms by up to 0.05 Å, which is averaged out in the structure that is given."]}, "run_times": {"this_property": ["HSE06 single point with band energies, 2 runs (15 atoms, 36 k-points, bands at 4 k-points, spin-polarised): 2.5 to 3.6 min each on 16 vCPUs (Intel Xeon).", "PBEsol+U single point, 2 runs (15 atoms, 18 k-points, spin-polarised): 20 to 22 s each on 4 vCPUs (Intel Xeon).", "PBEsol+U search for the lowest filling of the orbitals (15 atoms, 18 k-points, spin-polarised, light settings): 18 s on 4 vCPUs (Intel Xeon).", "r²SCAN single point with independent-particle optics, 2 runs (15 atoms, 144 k-points, spin-polarised): 3.1 min (1 k-point for the optics, 45 empty bands) and 54 min (74 empty bands, k·p interpolation between the k-points) on 4 vCPUs (Intel Xeon).", "Together these used 5.5 vCPU-hours."]}}